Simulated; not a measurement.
{"formula": "DyMn2O5", "space_group": "Pbam", "property": "band gap", "method": {"name": "HSE06, without phonons or spin–orbit coupling", "program": "our DFT code", "known_error": "In our tests on 44 magnetic insulators of 3d metals, HSE06 missed the measured gap, mostly an edge of absorption, by 0.7 eV on average, and was usually too wide."}, "notes": ["Whether the gap is direct is judged in the zone of the magnetic cell, which is twice as large as the crystal's primitive cell and folds its bands.", "Real 4f levels can lie within the gap, and absorb light below it.", "Excitations within a partly filled d shell can absorb light far below this gap.", "The remaining notes are on the crystal's structure and ground state.", "Dy is calculated as trivalent, with its 4f electrons held in the core, so their moment and levels are left out. Its PAW file is pslibrary's, regenerated with an added f projector that was set by agreement with VASP.", "r²SCAN+U can choose the wrong magnetic order, or give one to a crystal that really has none."], "structure": {"cell": {"a": 7.243, "b": 8.485, "c": 5.684}, "sites": [["Dy", "4g", 0.1369, 0.3287, 0], ["Mn", "4e", 0, 0, 0.2546], ["Mn", "4h", 0.0869, 0.6509, 0.5], ["O", "4f", 0, 0.5, 0.271], ["O", "4g", 0.163, 0.056, 0], ["O", "4h", 0.1513, 0.0676, 0.5], ["O", "8i", 0.1055, 0.7939, 0.2423]], "relaxed_in": "r²SCAN+U (U = 1.7 eV on Mn)", "starting_structure": "a calculated one from the Materials Project"}, "values": {"band_gap_eV": 3.08, "gap_type": "indirect", "least_direct_gap_eV": 3.12, "sizes_of_the_largest_moments_within_atomic_spheres_μB": {"Mn": 3.27}}, "measured": ["Measured: optical gap 1.78 eV (polycrystal, 298 K, optical conductivity from reflectivity).", "Measured: optical gap 1.57 eV (polycrystal, Kubelka-Munk plot with exponent 2, called indirect, UV-visible diffuse reflectance).", "Measured: ordered moment 2.97 μB (orthorhombic Pbam (weakly distorted to Pm), LT commensurate magnetic phase, for Mn, 2 K, single crystal neutron diffraction)."], "ground_state": {"method": "r²SCAN+U", "program": "our DFT code", "energy_above_hull_meV_per_atom": 0, "band_gap_eV": 1.76, "magnetic_order_without_4f_moments": "antiferromagnetic"}, "run_times": {"this_property": ["Our DFT code, HSE06 single point with band energies (64 atoms, 8 k-points, bands at 7 k-points, spin-polarised): 22 min on 32 vCPUs (AMD EPYC)."]}}